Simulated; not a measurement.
{"formula": "BiIn2TaO8", "space_group": "Cmmm", "property": "Bader charges", "method": {"name": "r²SCAN, with Bader's analysis of the density", "program": "our DFT code", "known_error": "In our tests on over 100 crystals, our DFT code's and VASP's mean charges of an element differed by 0.01 e in the median, and by about 0.3 e at most, in perchlorates, where our DFT code's match a calculation with all the electrons."}, "notes": ["Sites are numbered by element in the order of the structure's list, and are given only where an element's atoms differ by 0.05 e or more.", "A Bader charge is not an oxidation state: in a salt it's usually smaller, and in an alloy it also counts how the atoms share the space.", "Our own script averages the atoms' charges, and gives any maximum of the density on a bond between two like atoms of a non-metal or metalloid to those atoms.", "The values leave out spin–orbit coupling.", "The remaining notes are on the crystal's structure and ground state.", "The gap of an oxide of Zn, Cd, In or tetravalent Sn in r²SCAN is often half the real one."], "values": {"mean_charges_e": {"Bi": 2.64, "In": 2.04, "Ta": 3.07, "O": -1.22}, "charges_of_unlike_sites_e": {"O1": -1.17, "O2": -1.27, "O3": -1.23}, "mean_basin_volumes_Å3": {"Bi": 12.9, "In": 11.4, "Ta": 9.2, "O": 13.6}}, "structure": {"cell": {"a": 6.755, "b": 6.977, "c": 6.535}, "sites": [["Bi", "2a", 0, 0, 0], ["In", "4l", 0, 0.5, 0.2572], ["Ta", "2d", 0, 0, 0.5], ["O", "4g", 0.3023, 0, 0], ["O", "4h", 0.2902, 0, 0.5], ["O", "8n", 0, 0.1867, 0.2633]], "relaxed_in": "r²SCAN", "starting_structure": "a calculated one from the Alexandria database"}, "ground_state": {"method": "r²SCAN", "program": "our DFT code", "energy_above_hull_meV_per_atom": 69, "magnetic_order": "none"}, "run_times": {"this_property": ["Our DFT code, r²SCAN single point with Bader charges (12 atoms, 256 k-points): 22 s on 4 vCPUs (AMD EPYC)."]}}